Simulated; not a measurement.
{"formula": "Ba2CaCoV2F14", "space_group": "C2/c", "property": "surface energy and band edges", "of": {"face": "(0 0 1)", "termination": "half a plane of Co, with F at 0.21 Å beneath it as cut"}, "method": {"name": "r²SCAN+U (U = 2.3 eV on Co and 1 eV on V) on a slab", "program": "dft"}, "notes": ["The cut leaves half of one plane on each side, and a face that ends in a whole plane can have very different values.", "The cut breaks 16.3 Ba–F (2.75 to 3.19 Å) and 8.2 Co–F (1.99 to 2.16 Å) bonds per nm², for the two new faces together.", "In the slab, the orbitals that have a U started from the crystal's own filling. The free atoms were slightly shaken. The outer ions' other fillings weren't searched, and one may lie lower.", "The slab is bare and stoichiometric. A learned potential (PET-OMat) chose its cut and starting positions, from which r²SCAN+U relaxed it.", "The remaining notes are on the crystal's structure and ground state.", "In our tests on five chlorides and bromides, the gap in r²SCAN with a U was up to 1.5 eV too narrow. We have tested no fluoride, whose gap may be several eV too narrow.", "r²SCAN+U can choose the wrong magnetic order, or give one to a crystal that really has none."], "caution": "Some of these results are doubtful; see the notes after them.", "structure": {"cell": {"a": 13.726, "b": 5.357, "c": 14.858, "beta": 91.6}, "sites": [["Ba", "8f", 0.1916, 0.4565, 0.1198], ["Ca", "4e", 0, 0.943, 0.25], ["Co", "4a", 0, 0, 0], ["V", "8f", 0.1187, 0.4983, 0.3764], ["F", "8f", 0.0108, 0.41, 0.6579], ["F", "8f", 0.0567, 0.0874, 0.1206], ["F", "8f", 0.0838, 0.308, 0.4858], ["F", "8f", 0.1238, 0.2046, 0.9529], ["F", "8f", 0.1264, 0.2185, 0.2976], ["F", "8f", 0.1613, 0.2827, 0.7758], ["F", "8f", 0.2498, 0.45, 0.4165]], "relaxed_in": "r²SCAN+U (U = 2.3 eV on Co and 1 eV on V)", "starting_structure": "a calculated one from the Materials Project", "slab": {"atoms": 80, "thickness_A": 14.9, "surface_cell": {"a": 7.37, "b": 10.57, "gamma": 70.8}}}, "values": {"surface_energy_J_per_m2": null, "ionisation_energy_eV": null, "electron_affinity_eV": null}, "ground_state": {"method": "r²SCAN+U", "program": "dft", "energy_above_hull_meV_per_atom": 0, "magnetic_order": "antiferromagnetic"}, "notes_on_the_results": {"notes": ["The slab, or the cell that it's set against, may not have kept the crystal's state of spins and orbitals. So its figures are unreliable, and none is given as a value."], "on_the_method": {"known_error": "None applies, since it gives no value."}}, "run_times": {"this_property": ["The learned potential PET-OMat, first guess at the structure, which DFT may not use (80 atoms): 17 s on 4 vCPUs (AMD EPYC).", "The learned potential PET-OMat, screening and relaxations of candidate slabs, 5 runs: from 10 s (at most 96 atoms) to 15 min (at most 200 atoms, 7 faces) on 16 vCPUs, summing to 26 min.", "r²SCAN+U relaxation in a fixed cell, 2 runs (4 k-points, spin-polarised, cell with vacuum): 14 min (240 atoms, 6 steps) and 21 min (160 atoms, 18 steps) on 32 vCPUs (AMD EPYC).", "r²SCAN+U relaxation in a fixed cell, 7 runs (spin-polarised): from 3.2 min (80 atoms, 12 k-points, 6 steps) to 30 min (160 atoms, 4 k-points, cell with vacuum, 18 steps) on 16 vCPUs (AMD EPYC), summing to 74 min.", "r²SCAN+U single point, 11 runs (spin-polarised): from 48 s (80 atoms, 12 k-points) to 12 min (240 atoms, 4 k-points, cell with vacuum) on 16 vCPUs (AMD EPYC), summing to 39 min.", "r²SCAN+U single point with band energies, 2 runs (spin-polarised): 34 s (80 atoms, 8 k-points, bands at 1 k-point) and 34 min (240 atoms, 4 k-points, bands at 14 k-points, cell with vacuum) on 16 vCPUs (AMD EPYC).", "HSE06 single point with band energies (80 atoms, 6 k-points, bands at 2 k-points, spin-polarised): 3.4 min on 32 vCPUs (AMD EPYC).", "HSE06 single point, with its SCF unconverged (160 atoms, 2 k-points, spin-polarised, cell with vacuum): 1.7 h on 32 vCPUs (Intel Xeon).", "HSE06 single point, out of memory (160 atoms, 2 k-points, spin-polarised, cell with vacuum): 22 s on 16 vCPUs (AMD EPYC).", "Together these used 122 vCPU-hours.", "These runs were for 5 cuts of its faces together."]}}